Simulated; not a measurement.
{"material": "AlN with Si on 6.25% of the cation sites and compensating vacancies on 2.08% of the cation sites, as a (0001) film at -2% biaxial strain", "series": ["AlN with 3 X on cation sites and 1 cation vacancy, in a cell of 48 formula units, as a film at -2% strain: the element X changes", "AlN with 3 Si on cation sites and 1 cation vacancy, in a cell of 48 formula units, as a film: the strain changes"], "method": "Plane-wave PAW DFT in our DFT code, with static nuclei, in a neutral periodic cell of 48 formula units, Al44Si3N48. Structures were searched with the learned potential PET-MAD, which also proposed the steps, and relaxed on r²SCAN+rVV10's forces at the k-point (¼, ¼, ¼). Values in r²SCAN, PBEsol and LDA are each relaxed again in that functional, on its own lattice, and HSE06's are single points on the r²SCAN+rVV10 structures. Energies, gaps and charges are taken on four k-points that include Γ, after a search for lower electronic states, which also tries spin in the main method, and in the others if the gap is narrow. A gap is between the last filled and the first empty level there, a defect's included. The smooth cutoff is centred at 570 eV, or 510 eV in HSE06. The film is a bulk cell with no surfaces, whose plane is held at this strain from the same composition's stress-free wurtzite phase (positive is tensile). Its height is free. The cations are in one fixed quasi-random arrangement. Coordinations are Hoppe's effective ones, with their weighted bond lengths. PET-MAD tried each compensating vacancy or guest anion on each site in turn, separately in each stress-free phase. The layered structure is the wurtzite's own cell, relaxed with each column's mean buckling held at zero, so it needn't be a minimum. Two cells' levels are lined up by the mean electrostatic potential at their N atoms. There is no vibrational, surface or interface energy.", "known_errors": ["The checks against measurements give mean differences, for r²SCAN+rVV10 unless another method is named. Our marks were set beforehand. A value's is in brackets, and changes between compositions or stresses have to be within 50% of their size, with 80% going the right way.", "The lattice constant a, against AlScN and GaScN films: 0.8% off on 13 values (mark 1%); the changes are 31% off; 9 of 9 go the right way. This met our marks.", "The ratio c/a, against AlScN, AlBN, GaScN and ZnMgO films: 0.9% off on 20 values (mark 1.5%); the changes are 33% off; 12 of 12 go the right way. This met our marks.", "The HSE06 gap, against AlScN, AlBN, AlYN and ZnMgO films: 12% off on 13 values (mark 10%); the changes are 39% off; 7 of 8 go the right way. This missed our marks.", "The dopant's share past which rock salt is lower than wurtzite, against where it first appears in films: 33% off on 4 values (mark 25%). This missed our marks. It's 49% against 35 to 40% in AlScN, 37% against 58% in ZnMgO, and 19% against 30% in AlCrN.", "Other dopants weren't checked, nor the effects of vacancies or strain.", "VASP's r²SCAN+rVV10 differs by 1% on 7 energies (of 339 meV per formula unit on average).", "In undoped crystals, on 33 energies (of 350 meV per formula unit on average), the differences from the RPA are 3% for r²SCAN+rVV10, 5% for r²SCAN, 9% for PBEsol, 6% for LDA and 4% for HSE06.", "A doped cell's stress-free phases are searched twice, the second time harder. So a lower form may remain.", "Another quasi-random arrangement of the dopants changed 36 energies between phases by 5% on average, and 27 meV per formula unit at most."], "energy_over_the_wurtzite_phase_meV_per_formula_unit": {"layered hexagonal (held flat)": {"r²SCAN+rVV10": 557.7, "r²SCAN": 558.8, "PBEsol": 518.9, "LDA": 532.8, "HSE06": 553.1, "methods_agree_on_the_sign": "yes"}}, "lowest_of_these": {"r²SCAN+rVV10": "wurtzite", "r²SCAN": "wurtzite", "PBEsol": "wurtzite", "LDA": "wurtzite", "HSE06": "wurtzite"}, "changes": {"from": "AlN with Si on 6.25% of the cation sites and compensating vacancies on 2.08% of the cation sites, as a (0001) film at 0% biaxial strain", "the layered hexagonal (held flat) phase's energy over the wurtzite phase's, in meV per formula unit": {"r²SCAN+rVV10": 150.5, "r²SCAN": 146.3, "PBEsol": 148.6, "LDA": 155.9, "HSE06": 148.8, "methods_agree_on_the_sign": "yes"}, "the wurtzite phase's gap, in eV": {"r²SCAN+rVV10": 0.09, "r²SCAN": 0.1, "PBEsol": 0.08, "LDA": 0.08, "HSE06": 0.1, "methods_agree_on_the_sign": "yes"}, "the wurtzite phase's last filled and first empty levels, in eV": {"HSE06": [0.06, 0.16]}}, "phases": {"wurtzite": {"search": "PET-MAD relaxed 17 starts, of which 17 kept this phase, and r²SCAN+rVV10 refined 1.", "r²SCAN+rVV10": {"a_A": 3.033, "c_A": 5.018, "c_over_a": 1.655, "mean_u": 0.3762, "least_and_most_buckling_of_a_column_A": [0.44, 0.73], "volume_per_cation_site_A3": 19.99, "by_element": {"Al": {"coordination": 4.0, "bond_A": 1.867, "bader_charge_e": 2.5}, "Si": {"coordination": 3.9, "bond_A": 1.749, "bader_charge_e": 3.17}, "N": {"coordination": 3.9, "bond_A": 1.857, "bader_charge_e": -2.49}}, "mean_stress_in_the_plane_GPa": -10.3}, "r²SCAN": {"a_A": 3.036, "c_A": 5.024}, "PBEsol": {"a_A": 3.042, "c_A": 5.033}, "LDA": {"a_A": 3.018, "c_A": 4.994}, "gap_eV": {"r²SCAN+rVV10": 3.36, "r²SCAN": 3.37, "PBEsol": 2.68, "LDA": 2.94, "HSE06": 4.13}, "lowest_sites_found": [{"what": "cation vacancy", "bonded_sites": ["N", "N", "N", "N"], "nearest_dopant_A": 3.1}]}, "layered hexagonal (held flat)": {"r²SCAN+rVV10": {"a_A": 3.033, "c_A": 4.577, "c_over_a": 1.509, "mean_u": 0.5, "least_and_most_buckling_of_a_column_A": [0.0, 0.0], "volume_per_cation_site_A3": 18.23, "by_element": {"Al": {"coordination": 3.3, "bond_A": 1.778, "bader_charge_e": 2.52}, "Si": {"coordination": 3.5, "bond_A": 1.685, "bader_charge_e": 3.21}, "N": {"coordination": 3.2, "bond_A": 1.772, "bader_charge_e": -2.52}}, "mean_stress_in_the_plane_GPa": -45.3}, "r²SCAN": {"a_A": 3.036, "c_A": 4.608}, "PBEsol": {"a_A": 3.042, "c_A": 4.561}, "LDA": {"a_A": 3.018, "c_A": 4.504}, "gap_eV": {"r²SCAN+rVV10": 3.98, "r²SCAN": 3.97, "PBEsol": 3.29, "LDA": 3.58, "HSE06": 4.71}, "last_filled_and_first_empty_levels'_shifts_from_the_wurtzite_phase_eV": {"HSE06": [-0.04, 0.54]}}}, "r²SCAN+rVV10_structure_of_the_wurtzite_phase": {"cell_A": [[9.099, 0.0, 0.0], [0.0, 10.506, 0.0], [0.0, 0.0, 10.037]], "fractional_positions": {"Al": "0.9999 0.9999 0.0004; 0.1662 0.2500 0.0017; 0.9981 0.1682 0.2521; 0.1669 0.4176 0.2535; 0.0001 0.0013 0.5021; 0.1653 0.2518 0.4998; 0.9992 0.1666 0.7505; 0.1654 0.4158 0.7498; 0.9994 0.4994 0.0002; 0.1665 0.7498 0.9998; 0.9997 0.6651 0.2503; 0.1678 0.9179 0.2505; 0.9947 0.4991 0.4983; 0.1681 0.7478 0.5009; 0.9986 0.6658 0.7492; 0.1662 0.9152 0.7497; 0.3333 0.0000 0.0010; 0.4997 0.2485 0.9993; 0.3362 0.1681 0.2516; 0.5012 0.4189 0.2543; 0.5049 0.2557 0.4995; 0.3324 0.1689 0.7497; 0.3311 0.4994 0.9996; 0.5004 0.7499 0.9982; 0.3335 0.6643 0.2504; 0.5007 0.9161 0.2518; 0.3406 0.4970 0.4983; 0.5017 0.7452 0.4974; 0.3357 0.6654 0.7501; 0.5014 0.9152 0.7484; 0.6666 0.0000 0.0004; 0.8335 0.2507 0.0006; 0.6671 0.1682 0.2510; 0.8320 0.4196 0.2557; 0.6679 0.0006 0.5006; 0.8323 0.2560 0.4979; 0.6686 0.1682 0.7507; 0.8301 0.4169 0.7464; 0.6669 0.5015 0.9919; 0.8322 0.7494 0.9982; 0.8321 0.9155 0.2526; 0.8301 0.7459 0.4965; 0.6650 0.6630 0.7475; 0.8323 0.9150 0.7492", "Si": "0.3336 0.0003 0.5009; 0.5025 0.4178 0.7508; 0.6661 0.6675 0.2506", "N": "0.9995 0.9986 0.1895; 0.1679 0.2494 0.1906; 0.0012 0.1648 0.4392; 0.1679 0.4187 0.4416; 0.0004 0.9986 0.6894; 0.1666 0.2493 0.6879; 0.0003 0.1661 0.9389; 0.1660 0.4157 0.9373; 0.0010 0.5007 0.1866; 0.1672 0.7515 0.1888; 0.0016 0.6693 0.4371; 0.1764 0.9205 0.4432; 0.0002 0.5004 0.6885; 0.1682 0.7484 0.6885; 0.9998 0.6673 0.9379; 0.1678 0.9168 0.9371; 0.3350 0.9998 0.1888; 0.5014 0.2511 0.1853; 0.3342 0.1565 0.4443; 0.4873 0.4084 0.4306; 0.3341 0.0008 0.6785; 0.4998 0.2583 0.6931; 0.3325 0.1652 0.9367; 0.4958 0.4144 0.9310; 0.3332 0.5003 0.1850; 0.5062 0.7469 0.1882; 0.3330 0.6661 0.4379; 0.4897 0.9213 0.4430; 0.3420 0.4947 0.6932; 0.5001 0.7497 0.6853; 0.3336 0.6667 0.9378; 0.4987 0.9171 0.9365; 0.6661 0.9992 0.1896; 0.8320 0.2513 0.1871; 0.6664 0.1650 0.4389; 0.8432 0.4129 0.4332; 0.6655 0.0011 0.6883; 0.8338 0.2490 0.6878; 0.6666 0.1662 0.9378; 0.8344 0.4158 0.9383; 0.6654 0.5111 0.1852; 0.8259 0.7459 0.1879; 0.6650 0.6866 0.4168; 0.8357 0.9172 0.4398; 0.6565 0.4950 0.7119; 0.8311 0.7481 0.6857; 0.6658 0.6698 0.9366; 0.8332 0.9165 0.9382"}}, "run_times": ["one phase's search with PET-MAD, and its r²SCAN+rVV10 relaxations in our DFT code, 2 runs (95 atoms): 412 to 683 s each on 8 vCPUs (AMD EPYC).", "one phase's r²SCAN+rVV10 relaxations in our DFT code as a clamped film, with starts and steps from PET-MAD (95 atoms): 229 s on 8 vCPUs (Intel Xeon).", "one route's r²SCAN+rVV10 relaxations and elastic bands in our DFT code, with starts and steps from PET-MAD (95 atoms): 665 s on 8 vCPUs (AMD EPYC 9755).", "r²SCAN+rVV10 single points in our DFT code, with a search for lower electronic states and Bader charges (95 atoms): 202 s on 8 vCPUs (AMD EPYC 9755).", "the phases, bands and saddle relaxed again in r²SCAN, in our DFT code, with steps from PET-MAD (95 atoms): 368 s on 8 vCPUs (AMD EPYC 9755).", "r²SCAN single points in our DFT code, with a search for lower electronic states (95 atoms): 47 s on 8 vCPUs (AMD EPYC 9755).", "the phases, bands and saddle relaxed again in PBEsol, in our DFT code, with steps from PET-MAD (95 atoms): 342 s on 8 vCPUs (AMD EPYC 9755).", "PBEsol single points in our DFT code, with a search for lower electronic states (95 atoms): 43 s on 8 vCPUs (AMD EPYC 9755).", "the phases, bands and saddle relaxed again in LDA, in our DFT code, with steps from PET-MAD (95 atoms): 427 s on 8 vCPUs (AMD EPYC 9755).", "LDA single points in our DFT code, with a search for lower electronic states (95 atoms): 38 s on 8 vCPUs (AMD EPYC 9755).", "HSE06 single points in our DFT code, with a search for lower electronic states (95 atoms): 20 s on one H100."]}